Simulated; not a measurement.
{"material": "anatase TiO₂ with 1 Ba for Ti and 1 O vacancy in 12 formula units, in the lowest arrangement found, stress-free", "wanted": "its permittivity, soft modes and gap, as a capacitor's dielectric", "series": ["anatase TiO₂ with 1 M for Ti and 1 O vacancy in 12 formula units, in the lowest arrangement found, stress-free: M changes", "anatase TiO₂ with n times 1 Ba for Ti and 1 O vacancy, in the lowest arrangement found, stress-free: the share changes"], "method": "Plane-wave PAW DFT in VASP 6.6.1 (a patched build, r10), at 0 K and without spin, in a neutral periodic cell, Ti₁₁BaO₂₃. It has a cutoff of 600 eV, mostly the GW potentials, a correction for Pulay stress, and 16 k-points, moved a quarter of a step off Γ. The learned potential PET-MAD relaxed all 16 distinct arrangements of the added and missing atoms. It then searched for distortions from 190 shaken starts, and PBEsol relaxed its lowest minimum. The arrangements had two searches, of which the second and longer favoured symmetric ones, and replaced the first only if PBEsol put it 3 meV per formula unit lower. Each functional relaxed the atoms and the lattice itself, and went on downhill wherever a vibration at Γ was unstable, alone or with a strain, whose stiffness was taken from the learned potential. So only distortions with this cell's period were tried. Force constants are by central differences: along all 102 directions in PBEsol, and along the soft and polar ones (19 in r²SCAN+rVV10 and 22 in the LDA) in the others, with PBEsol's between the rest. Optical permittivities and Born charges are by perturbation theory, which VASP doesn't have for meta-GGAs. So each permittivity that is labelled r²SCAN+rVV10 has that functional's structure and forces, but PBEsol's optical part and Born charges on that structure. For fields of 1 MV/cm, the atoms are relaxed at fixed strain under the field's forces on their zero-field Born charges, with the symmetry that the field leaves. Gaps are on a finer mesh through Γ. A hybrid's is for the r²SCAN+rVV10 structure, as PBEsol's gap there plus the hybrid's change from it on a coarse mesh. The dielectric-dependent hybrid is PBE0 with its share of exact exchange set to 1 over PBEsol's mean optical permittivity there.", "definitions": "Permittivities are relative and at fixed strain, for one domain with classical ions at 0 K, and have no part from moving walls, hopping defects or carriers. a, b and c are the conventional axes of the ideal anatase structure, as this cell deforms them. Where it shears them, values along a, b and c are along the three perpendicular directions that lie nearest to them. A mean is a third of the trace. A numerical range is for every force constant being 0.1 eV/Å² stiffer or softer, and a permittivity is given as over a value where a direction that carries a dipole is too flat to resolve. The permittivity between two fields is the change in electric displacement over the change in field, each applied to the relaxed cell. An axis's soft mode is the lowest transverse vibration that gives at least a tenth of the ions' permittivity along it, or else the one that gives most. Where several give about a tenth, a slight change in the forces can change which that is. A negative frequency is an imaginary one. A polar distortion is one that allows a polarisation which the ions on their ideal sites wouldn't, and may be only a dopant's off-centring. Shifts are from the nearest ideal sites, less the anions' mean shift. Their polarisation has no part from the electrons, and includes that of the atoms that move around a dopant or vacancy, which isn't ferroelectricity. Space groups hold within 0.012 Å, and coordinations are Hoppe's effective ones. A cell's framework is the bonds of the cations on Ti's sites, up to 1.3 times each one's mean length. The cell counts as its phase while it keeps most of the ideal framework's bonds, gains few others, and keeps roughly its shape, so it may be tilted, distorted, or rebuilt around a dopant.", "known_errors": ["Against measurements, where the first method is judged by marks that were set beforehand. In these checks alone, a cell with any polar distortion counts as having a 1/ε of 0, since none of the measured crystals is ferroelectric.", "1/ε of rutile, anatase, SnO₂ and GeO₂ at room temperature, in r²SCAN+rVV10, PBEsol and the LDA: 7 values are off by a mean 27%, 31% and 21%, or with signs −23%, −31% and −19% (mark 20%). That misses.", "1/ε of rutile, titanates and BaZrO₃ under 50 K, in r²SCAN+rVV10, PBEsol and the LDA: 6 values are off by a mean 32%, 49% and 31%, or with signs −27%, −49% and −2.7% (mark 20%). That misses.", "1/ε between undoped oxides or their axes, in r²SCAN+rVV10, PBEsol and the LDA: 20 changes are off by 23%, 24% and 26% of their mean size (mark 50%); the sign is right in 20, 20 and 20 of 20 (mark 80%). That passes. Scored again afterwards, with each polar cell's own permittivity: 20 changes are off by 24%, 26% and 26% of their mean size; the sign is right in 20, 19 and 20 of 20.", "1/ε with doping or alloying, in rutile, perovskites and MgO, where Al in rutile has only a sign, in r²SCAN+rVV10, PBEsol and the LDA: 7 changes are off by 132%, 122% and 136% of their mean size (mark 50%); the sign is right in 8, 5 and 7 of 10 (mark 80%). That misses. Scored again afterwards, with each polar cell's own permittivity: 7 changes are off by 62%, 72% and 63% of their mean size; the sign is right in 8, 6 and 7 of 10.", "SrTiO₃'s permittivity between ±1 MV/cm at room temperature, from a fit that is probably extrapolated, and which of two directions in rutile a field lowers more, in r²SCAN+rVV10, PBEsol and the LDA: 1 value is off by 39%, 54% and 17%, or with signs 39%, 54% and 17% (mark 30%); the sign is right in 1, 1 and 1 of 1 (mark 100%). That misses.", "Undoped oxides' soft modes at room temperature, in r²SCAN+rVV10, PBEsol and the LDA: 11 values are off by a mean 17%, 27% and 15%, or with signs −14%, −27% and −9% (mark 15%). That misses.", "Undoped oxides' lattice constants at room temperature, in r²SCAN+rVV10, PBEsol and the LDA: 12 values are off by a mean 0.2%, 0.3% and 1.2%, or with signs −0.2%, −0.3% and −1.2% (mark 0.5%). That passes.", "Undoped oxides' optical permittivity, which for the first method is PBEsol's on its structure, in r²SCAN+rVV10, PBEsol and the LDA: 7 values are off by a mean 15%, 16% and 15%, or with signs 15%, 16% and 15% (mark 10%). That misses.", "Undoped oxides' gaps, mostly optical ones, in HSE06, the dielectric-dependent hybrid, r²SCAN+rVV10, PBEsol and the LDA: 18 values are off by a mean 8%, 6%, 29%, 42% and 40%, or with signs −2.6%, 3.0%, −29%, −42% and −40% (mark 10%); 11 changes are off by 38%, 20%, 38%, 48% and 43% of their mean size (mark 50%); the sign is right in 10, 11, 10, 9 and 10 of 11 (mark 80%). That passes.", "A ferroelectric cell's permittivity is that of one frozen domain. So a dopant or strain that makes it more polar can lower it here, and yet raise it at room temperature, by bringing the Curie point nearer. No such permittivity has a check against measurements.", "A finer k-mesh moved a soft mode's force constant by up to 0.1 eV/Å² in rutile, anatase and SrTiO₃, which is about 3% of a permittivity of 100, and 30% of one of 1,000. Equivalent axes can differ by as much. Four cases were repeated whole on finer meshes, which moved their gaps by under 1%.", "In the first 63 repeats in Quantum ESPRESSO, with other potentials, PBEsol's 1/ε differed by a median 3%. Soft crystals differed more: KTaO₃'s permittivity was about 330 here and 2,500 there, and BaO's 109 and 75.", "A doped cell is one arrangement, and not an average over them. So the arrangement, and the cell's shape, can decide the sign of a change, and of a trend with the share.", "The learned potential slightly favours polar forms. Of the first 135 cells that were searched again from another seed, two ended lower, by 1 and 4 meV per formula unit. "], "doubts": ["Some of these results are doubtful; see the notes after them."], "static_permittivity_along_a_b_c": {"r²SCAN+rVV10": [44.9, 41.6, 27.6], "PBEsol": [46.2, 43.4, 29.2], "LDA": [41.1, 39.1, 26.4]}, "mean_static_permittivity": {"r²SCAN+rVV10": 38.0, "PBEsol": 39.6, "LDA": 35.5}, "principal_static_permittivities": {"r²SCAN+rVV10": [26.9, 42.0, 45.0], "PBEsol": [28.3, 44.0, 46.4], "LDA": [26.3, 39.1, 41.1]}, "optical_permittivity_along_a_b_c": {"PBEsol on the r²SCAN+rVV10 structure": [6.25, 5.97, 5.68], "PBEsol": [6.24, 5.97, 5.68], "LDA": [6.31, 6.11, 5.72]}, "along a (the most polarisable axis in PBEsol)": {"static_permittivity's_numerical_range": {"r²SCAN+rVV10": [42.8, 48.4], "PBEsol": [44.4, 48.9], "LDA": [39.6, 43.2]}, "permittivity_between_fields_of_±1_MV_per_cm": {"r²SCAN+rVV10": 44.5, "PBEsol": 45.9, "LDA": 40.7}, "polarisation_gained_in_each_field_uC_per_cm2": {"r²SCAN+rVV10": [3.71, 3.99], "PBEsol": [3.82, 4.13], "LDA": [3.46, 3.57]}, "energy_stored_in_each_field_J_per_cm3": {"r²SCAN+rVV10": [1.84, 2.01], "PBEsol": [1.88, 2.09], "LDA": [1.72, 1.79]}}, "soft_mode_along_a_b_c_per_cm": {"r²SCAN+rVV10": [42, 231, 256], "PBEsol": [45, 223, 247], "LDA": [46, 228, 251]}, "its_share_of_the_ions'_permittivity": {"r²SCAN+rVV10": [0.17, 0.11, 0.12], "PBEsol": [0.14, 0.13, 0.13], "LDA": [0.14, 0.12, 0.15]}, "the_cell's_lowest_and_highest_optical_vibration_per_cm": {"PBEsol": [45, 907]}, "gap_eV": {"r²SCAN+rVV10": 3.01, "PBEsol": 2.65, "LDA": 2.64, "HSE06": 4.21, "dielectric-dependent hybrid": 4.18}, "dielectric-dependent_hybrid's_share_of_exact_exchange": 0.168, "space_group": {"r²SCAN+rVV10": "P1, whose arrangement is itself polar", "PBEsol": "P1, whose arrangement is itself polar", "LDA": "P1, whose arrangement is itself polar"}, "a_b_c_A": {"r²SCAN+rVV10": [3.725, 3.506, 10.828], "PBEsol": [3.724, 3.502, 10.827], "LDA": [3.693, 3.465, 10.743]}, "angles_deg": {"r²SCAN+rVV10": [92.3, 90.0, 90.2], "PBEsol": [92.5, 90.0, 90.2], "LDA": [92.7, 90.0, 90.0]}, "volume_per_formula_unit_A3": {"r²SCAN+rVV10": 35.32, "PBEsol": 35.27, "LDA": 34.33}, "mean_polar_shift_of_Ti_along_a_b_c_A": {"r²SCAN+rVV10": [-0.001, 0.054, 0.041], "PBEsol": [-0.002, 0.051, 0.04], "LDA": [-0.002, 0.057, 0.041]}, "polarisation_of_the_ions'_shifts_by_formal_charges_uC_per_cm2": {"r²SCAN+rVV10": 14.9, "PBEsol": 14.2, "LDA": 15.7}, "what_explains_them_in_r²SCAN+rVV10": {"by_element": {"Ti": {"mean_bond_A": 1.922, "shortest_bond_A": 1.734, "coordination": 5.3, "largest_shift_A": 0.94, "mean_PBEsol_born_charge_along_a_b_c_e": [6.19, 5.72, 5.37]}, "Ba": {"mean_bond_A": 2.659, "shortest_bond_A": 2.4, "coordination": 5.8, "largest_shift_A": 0.63, "mean_PBEsol_born_charge_along_a_b_c_e": [2.55, 3.12, 3.2]}, "O": {"largest_shift_A": 1.14, "mean_PBEsol_born_charge_along_a_b_c_e": [-3.07, -2.87, -2.71]}}, "framework's_bonds": {"ideal": 69, "lost": 2, "new": 6}, "cations_on_the_sites_beside_each_anion_vacancy": ["Ba Ti Ti"], "valence_edge": {"over_the_mean_potential_at_the_oxygen_cores_eV": 122.29, "elements'_shares": {"O": 0.94, "Ti": 0.06}}, "conduction_edge": {"over_the_mean_potential_at_the_oxygen_cores_eV": 125.3, "elements'_shares": {"Ti": 0.93, "O": 0.07}}}, "changes": {"from": "anatase TiO₂, stress-free", "1000 over the mean static permittivity": {"r²SCAN+rVV10": 5.3, "PBEsol": 6.0, "LDA": 5.8, "methods_agree_on_the_sign": "yes"}, "the permittivity between fields of ±1 MV/cm along the most polarisable axis": {"r²SCAN+rVV10": -12.8, "PBEsol": -16.7, "LDA": -12.4, "methods_agree_on_the_sign": "yes"}, "the gap, in eV": {"r²SCAN+rVV10": 0.46, "PBEsol": 0.51, "LDA": 0.53, "HSE06": 0.52, "dielectric-dependent hybrid": 0.68, "methods_agree_on_the_sign": "yes"}}, "a_further_search": "A search three times as long as the first, from another seed, ended no more than 0.5 meV per formula unit lower in PBEsol.", "r²SCAN+rVV10_structure": {"cell_A": [[7.449, -0.011, 0.0], [1.853, 5.156, 5.294], [1.871, -5.36, 5.532]], "fractional_positions": {"Ti": "0.0006 0.2744 0.6958; 0.0357 0.8720 0.9747; 0.9842 0.7008 0.3654; 0.5089 0.3318 0.6319; 0.3620 0.1147 0.4146; 0.4830 0.7253 0.3386; 0.3453 0.5117 0.1076; 0.3996 0.7080 0.7382; 0.8762 0.1108 0.3945; 0.8432 0.5127 0.1133; 0.8915 0.6901 0.7360", "Ba": "0.5129 0.0472 0.9370", "O": "0.0929 0.1516 0.4665; 0.0733 0.5919 0.1173; 0.4271 0.4484 0.8591; 0.2855 0.2460 0.6514; 0.6001 0.1626 0.4391; 0.3591 0.2977 0.2138; 0.3948 0.8826 0.5446; 0.2544 0.6673 0.3147; 0.3038 0.8044 0.9624; 0.4798 0.5450 0.5321; 0.5756 0.5664 0.1316; 0.1273 0.7319 0.7590; 0.4457 0.9510 0.2369; 0.9145 0.4561 0.8697; 0.7639 0.2431 0.6519; 0.0059 0.0935 0.8643; 0.8817 0.3033 0.2302; 0.8989 0.8720 0.5372; 0.7523 0.6738 0.3153; 0.8149 0.8002 0.9664; 0.9822 0.5224 0.5475; 0.6312 0.7389 0.7468; 0.9628 0.9417 0.2192"}}, "notes_on_the_results": {"doubts": ["The anatase cell is partly rebuilt, since its framework has 6 bonds that the ideal phase lacks.", "In the LDA the cell is polar, so its permittivity may be a frozen ferroelectric's, and far from that at room temperature."]}, "run_times": ["a search with the learned potential PET-MAD, 2 runs (35 atoms): 361 to 430 s each on 16 vCPUs (AMD EPYC, Intel Xeon).", "a search with the learned potential PET-MAD (35 atoms): 410 s on 32 vCPUs (AMD EPYC).", "PBEsol relaxation in VASP, 3 runs (35 atoms): 547 to 911 s each on 32 vCPUs (AMD EPYC, Intel Xeon).", "PBEsol forces on displaced atoms in VASP, 17 runs (35 atoms): 1,239 to 2,549 s each on 32 vCPUs (AMD EPYC, Intel Xeon).", "r²SCAN+rVV10 relaxation in VASP (35 atoms): 1,259 s on 32 vCPUs (AMD EPYC).", "PBEsol permittivity and Born charges by perturbation theory in VASP, 2 runs (35 atoms): 1,879 to 2,350 s each on 32 vCPUs (AMD EPYC).", "r²SCAN+rVV10 forces on displaced atoms in VASP, 12 runs (35 atoms): 1,044 to 2,400 s each on 32 vCPUs (AMD EPYC, Intel Xeon).", "r²SCAN+rVV10 relaxation under constant forces in VASP, 2 runs (35 atoms): 2,058 to 2,311 s each on 32 vCPUs (AMD EPYC).", "r²SCAN+rVV10 levels on a fine mesh in VASP (35 atoms): 632 s on 32 vCPUs (AMD EPYC).", "PBEsol relaxation under constant forces in VASP, 2 runs (35 atoms): 447 to 636 s each on 32 vCPUs (AMD EPYC, Intel Xeon).", "PBEsol levels on a fine mesh in VASP, 2 runs (35 atoms): 290 to 339 s each on 32 vCPUs (AMD EPYC, Intel Xeon).", "LDA relaxation in VASP (35 atoms): 1,028 s on 32 vCPUs (AMD EPYC).", "LDA forces on displaced atoms in VASP, 7 runs (35 atoms): 231 to 2,023 s each on 32 vCPUs (AMD EPYC, Intel Xeon).", "LDA permittivity and Born charges by perturbation theory in VASP (35 atoms): 1,605 s on 32 vCPUs (AMD EPYC).", "LDA relaxation under constant forces in VASP, 2 runs (35 atoms): 314 to 527 s each on 32 vCPUs (AMD EPYC, Intel Xeon).", "LDA levels on a fine mesh in VASP (35 atoms): 463 s on 32 vCPUs (AMD EPYC).", "HSE06 single point in VASP (35 atoms): 553 s on 32 vCPUs (AMD EPYC).", "dielectric-dependent hybrid single point in VASP (35 atoms): 728 s on 32 vCPUs (Intel Xeon)."]}